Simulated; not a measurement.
{"formula": "AuSe", "space_group": "C2/m", "property": "Seebeck coefficient against doping and temperature", "of": {"carriers": "holes"}, "method": {"name": "Boltzmann equation at a constant relaxation time, on HSE06's bands with spin–orbit coupling, as our own script fitted them to its levels and r²SCAN's", "program": "The DFT code and BoltzTraP2 26.3.1", "known_error": "In our tests on five undoped semimetals at 300 K, it had the wrong sign in two, and missed the measured coefficients by 8 to 79 μV/K, while it gave another, Fe₂VAl, a false gap of about 1 eV. In later tests with the DFT code on ScAs and WSi₂, whose bands overlap by over 1 eV, it had the right signs, and missed their small coefficients by up to 7 μV/K. Our only test on a doped crystal whose bands overlap by over 0.1 eV in r²SCAN was Cu₃SbSe₄, which is really a semiconductor, and there it missed measured coefficients by up to 370 μV/K. Our checks add no k-points between the lines that a note describes, so a value can occasionally be off by several times what they show, above all where many bands cross near an edge, as in a supercell."}, "notes": ["Each mass is that of one parabolic band with as many holes and the same conductivity or Seebeck coefficient. Those are of the holes alone, and count the undoped crystal's own among them.", "While one sign of carrier conducts, the coefficient depends on how the relaxation time changes with energy, and not on its length. The second set of values has scattering in proportion to the density of states, which in doped crystals missed measurements by more, nearly always falling short, and sometimes had the wrong sign. Among undoped semimetals it had the measured sign in CoSi, NbP, NbAs, TaAs and ScAs, but on r²SCAN's bands not in Fe₂VAl.", "Doping only moves the Fermi level in the static crystal's bands, which is crude at 10²¹ per cm³. Phonon drag and polarons are left out, and whether the crystal can be so doped or so heated isn't calculated."], "caution": "Some of these results are doubtful; see the notes after them.", "structure": {"cell": {"a": 12.225, "b": 3.725, "c": 8.444, "beta": 102.21}, "sites": [["Au", "4i", 0.037, 0, 0.2963], ["Au", "4i", 0.3501, 0, 0.9879], ["Se", "4i", 0.3253, 0, 0.6936], ["Se", "4i", 0.3988, 0, 0.2824]], "relaxed_in": "r²SCAN+rVV10", "starting_structure": "a measured one from the Crystallography Open Database"}, "values": {"net_doping_per_cm3": [1e+18, 1e+19, 1e+20, 1e+21], "seebeck_coefficient_microvolt_per_K": {"300 K": [-17, -17, -16, 16], "600 K": [-22, -22, -16, 31], "900 K": [-25, -24, -15, 43]}, "seebeck_coefficient_with_scattering_by_density_of_states_microvolt_per_K": {"300 K": [-16, -16, -12, 3], "600 K": [-19, -18, -10, 6], "900 K": [-19, -18, -11, 9]}, "seebeck_coefficient_by_axis_microvolt_per_K": {"best conducting": {"300 K": [-13, -13, -12, 15], "600 K": [-16, -15, -9, 28], "900 K": [-17, -16, -7, 38]}, "second": {"300 K": [-21, -21, -20, 18], "600 K": [-29, -29, -23, 35], "900 K": [-34, -33, -24, 49]}, "third": {"300 K": [null, null, null, null], "600 K": [null, null, null, null], "900 K": [null, null, null, null]}}, "conductivity_over_relaxation_time_1e18_per_ohm_m_s": {"300 K": [37, 37, 34, 59], "600 K": [38, 38, 36, 58], "900 K": [41, 41, 39, 58]}, "conductivity_over_relaxation_time_by_axis_1e18_per_ohm_m_s": {"best conducting": {"300 K": [59, 58, 55, 98], "600 K": [60, 60, 58, 96], "900 K": [64, 64, 63, 94]}, "second": {"300 K": [52, 51, 47, 79], "600 K": [54, 53, 50, 79], "900 K": [58, 58, 55, 79]}, "third": {"300 K": [null, null, null, null], "600 K": [null, null, null, null], "900 K": [null, null, null, null]}}, "undoped_seebeck_coefficient_microvolt_per_K": {"300 K": -17, "600 K": -22, "900 K": -25}, "undoped_seebeck_coefficient_with_scattering_by_density_of_states_microvolt_per_K": {"300 K": -16, "600 K": -19, "900 K": -19}, "undoped_seebeck_coefficient_by_axis_microvolt_per_K": {"best conducting": {"300 K": -13, "600 K": -16, "900 K": -17}, "second": {"300 K": -21, "600 K": -29, "900 K": -34}, "third": {"300 K": null, "600 K": null, "900 K": null}}, "undoped_conductivity_over_relaxation_time_1e18_per_ohm_m_s": {"300 K": 37, "600 K": 38, "900 K": 41}, "undoped_conductivity_over_relaxation_time_by_axis_1e18_per_ohm_m_s": {"best conducting": {"300 K": 59, "600 K": 60, "900 K": 64}, "second": {"300 K": 52, "600 K": 54, "900 K": 58}, "third": {"300 K": null, "600 K": null, "900 K": null}}, "undoped_carriers_of_each_sign_per_cm3": {"300 K": 1.9e+20, "600 K": 2e+20, "900 K": 2.3e+20}, "fermi_level_below_the_valence_band_top_eV": {"300 K": [0.25, 0.25, 0.28, 0.6], "600 K": [0.25, 0.25, 0.28, 0.6], "900 K": [0.25, 0.25, 0.28, 0.59]}, "conductivity_mass_in_electron_masses": {"300 K": [0.34, 0.34, 0.35, 0.48], "600 K": [0.35, 0.35, 0.36, 0.48], "900 K": [0.36, 0.37, 0.37, 0.5]}, "seebeck_mass_in_electron_masses": {"300 K": [0.43, 0.43, 0.44, 0.54], "600 K": [0.47, 0.47, 0.48, 0.54], "900 K": [0.49, 0.49, 0.5, 0.56]}, "highest_power_factor_over_relaxation_time_1e10_W_per_m_K2_s": {"300 K": 1.9, "600 K": 5.9, "900 K": 11}, "doping_at_that_power_factor_per_cm3": {"300 K": 6e+20, "600 K": 9e+20, "900 K": 1e+21}, "seebeck_coefficient_at_that_power_factor_microvolt_per_K": {"300 K": 21, "600 K": 33, "900 K": 43}, "overlap_of_these_bands_eV": 0.4}, "ground_state": {"method": "r²SCAN+rVV10", "program": "dft", "energy_above_hull_meV_per_atom": 0, "magnetic_order": "none"}, "notes_on_the_results": {"notes": ["The bands are r²SCAN's, corrected by a fit to HSE06's own levels at 39 k-points. Near the edges the fit misses a point that is left out of it by about 4 meV, on average.", "The bands have an overlap of 0.40 eV, against an overlap of 0.61 eV in r²SCAN with spin–orbit coupling. A narrow gap or an overlap can change much with the method, and these results with it. HSE06 was made self-consistent on a thin k-mesh, which can widen a narrow gap by about 0.05 eV.", "Within 0.3 eV of their top, the valence bands have maxima at the zone-boundary point k = (0, 0, 0.5) (one valley). Here k is in the reciprocal axes of the conventional cell. Valleys with a barrier of under 15 meV between them count as one. Where two bands cross, the interpolation can make the crossing look like a valley.", "The sums count the calculated bands' states within 1.2 eV of the band edges, with BoltzTraP2's limit on the Fermi function's argument (fd._FD_XMAX) set to 60. For the second set, our script finds the mean squared velocity at each energy in bins of 0.005 meV, on up to eight randomly shifted k-meshes.", "BoltzTraP2 interpolated the bands from 4,428 k-points that symmetry leaves distinct, and misses further points near the edges by about 1 meV. The crystal's lattice planes lie up to 8.3 Å apart, so each k-point near a band edge was put on a line of 16 across the zone, at right angles to those planes. As a check, the sums were repeated with lines of half as many, and with a Fourier series that is smoother from one line to the next, and on a coarser mesh of the interpolated bands, each time with other random shifts. That changes the given tables of Seebeck coefficients and conductivities by 5% or less, with a coefficient's size taken as at least 86 μV/K and at most 500. Any that it changes by over 5%, or doesn't give, is null, as is an axis's coefficient wherever its conductivity is. So is any mass or power factor that rests on one, or itself changes by over 10%, or whose best doping isn't settled. The values along an axis are null wherever it conducts under 2% as well as the best, since the fit's errors of a few meV can exceed the bands' own dispersion along it.", "If the real crystal has a gap, even HSE06 may leave it too narrow or closed, since the structure was relaxed without one, which can move the bonds that set it.", "The undoped crystal's own electrons and holes change the coefficient by 10 μV/K or more up to 10²⁰ per cm³ at 300 K, up to 10²⁰ at 600 K and up to 10²⁰ at 900 K, and the second set's often at heavier doping and lower temperature too. Those values, of which some even have their sign reversed, hang on the overlap, and on giving electrons and holes the same relaxation time.", "The undoped values hang on the overlap, and the coefficient above all on the assumption that electrons and holes have the same relaxation time.", "The values without an axis are for grains of all orientations side by side. In so low a symmetry the axes are the conductivity's principal ones, which are found anew at each doping and temperature. It can conduct under 5% as well along the third as it does at best, so the coefficient there is of little use, and a few carriers of the other sign can set it.", "The highest power factor is sought among the dopings of 10¹⁷ to 10²¹ per cm³ that give the coefficient the carriers' own sign, and leave the Fermi level within 0.5 eV of the overlap. At 900 K it is still rising at one of those limits. At 300, 600 and 900 K its coefficient is under 100 μV/K in size, so the carriers' own conduction of heat would leave a poor thermoelectric."]}, "run_times": {"this_property": ["r²SCAN single point (8 atoms, 60 k-points): 8 s on 4 vCPUs (AMD EPYC).", "r²SCAN single point (8 atoms, 480 k-points): 13 s on 16 vCPUs (AMD EPYC).", "r²SCAN single point with band energies (8 atoms, 240 k-points, bands at 314 k-points): 16 s on 16 vCPUs (AMD EPYC).", "r²SCAN single point with band energies, 2 runs (8 atoms, 240 k-points): 19 s (bands at 30 k-points) and 21 s (bands at 15 k-points) on 4 vCPUs (AMD EPYC).", "r²SCAN+SOC single point with band energies, 12 runs (8 atoms, 375 k-points): from 27 s (bands at 9 k-points) to 57 s (bands at 90 k-points) on 16 vCPUs (AMD EPYC), summing to 7.8 min.", "Gaussian-process model of a hybrid's correction to the bands, 3 runs: 1 to 2 s each on 4 vCPUs (AMD EPYC), summing to 5 s.", "HSE06+SOC single point with band energies, 2 runs (8 atoms, 25 k-points, light settings): 88 s (bands at 12 k-points) and 94 s (bands at 18 k-points) on 16 vCPUs (AMD EPYC).", "r²SCAN+SOC single point with band energies, 35 runs (8 atoms, 375 k-points): from 38 s (bands at 108 k-points) to 4.5 min (bands at 109 k-points) on 16 vCPUs (Intel Xeon), summing to 58 min.", "BoltzTraP2, band interpolation and Boltzmann transport, 4 runs (8 atoms, 6 bands): from 2.1 min to 9.1 min (both of those: 4,428 irreducible k-points) on 16 vCPUs, summing to 20 min.", "BoltzTraP2, band interpolation and search for valleys (8 atoms, 6 bands, 651 irreducible k-points): 40 s on 4 vCPUs (AMD EPYC).", "Together these used 24 vCPU-hours."]}}